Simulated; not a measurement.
{"formula": "AuSn2Sb", "space_group": "R3m", "property": "Mössbauer parameters", "of": {"nucleus": "119Sn"}, "method": {"name": "r²SCAN+rVV10", "program": "dft", "known_error": "In our tests its isomer shifts missed 27 measured ones by 0.12 mm/s on average, and its splittings were typically a quarter off, and too large for tin(II)."}, "notes": ["The parameters are for atoms at rest. Velocities are for the γ ray of 23.87 keV. The splitting has the sign of eQVzz, for the excited level's tabulated quadrupole moment Q of −132 mb (Stone, IAEA, INDC(NDS)-0833, 2021). A site's number counts its element's sites in the structure's order.", "The isomer shift is against CaSnO₃ or SnO₂, from the density at the nucleus by a straight line that is fitted to the measured shifts of 27 sites. How well it ranks similar crystals hasn't been tested.", "Spin–orbit coupling is left out, which can move the gradients at and beside Au, Sn and Sb. In our tests it moved some heavy elements' by next to nothing, and Bi's in Bi₂Se₃ by over half."], "caution": "The crystal's structure or ground state is in some doubt; see the notes after the results.", "structure": {"cell": {"a": 4.169, "c": 20.653}, "sites": [["Au", "3a", 0, 0, 0], ["Sn", "3a", 0, 0, 0.4039], ["Sn", "3a", 0, 0, 0.5907], ["Sb", "3a", 0, 0, 0.8339]], "relaxed_in": "r²SCAN+rVV10", "starting_structure": "a calculated one from the Alexandria database"}, "values": {"sites": {"Sn1": {"isomer_shift_mm_per_s": 2.54, "quadrupole_splitting_mm_per_s": -0.26, "Vzz_1e21_V_per_m2": 3.16, "asymmetry": 0, "Vzz_axis": "along c"}, "Sn2": {"isomer_shift_mm_per_s": 2.52, "quadrupole_splitting_mm_per_s": -0.06, "Vzz_1e21_V_per_m2": 0.71, "asymmetry": 0, "Vzz_axis": "along c"}}, "mean_isomer_shift_mm_per_s": 2.53}, "ground_state": {"method": "r²SCAN+rVV10", "program": "dft", "energy_above_hull_meV_per_atom": 99, "magnetic_order": "none"}, "notes_on_the_results": {"notes": ["By Löwdin's projections, Sn1's valence shell holds 1.69 s and 2.44 p electrons, of which the p orbital along the axis of Vzz holds 0.78 electrons, and the two across it 0.83 each on average; Sn2's valence shell holds 1.67 s and 2.45 p electrons, of which the p orbital along the axis of Vzz holds 0.81 electrons, and the two across it 0.82 each on average. These counts move charge from anions to cations, so they compare only between sites with like neighbours, and to about 0.03 electron. In our tests an imbalance of under 0.2 electron followed the gradient poorly. In a few test crystals an s electron was worth about +3.6 mm/s of shift, and a p electron −0.4.", "The remaining notes are on the crystal's structure and ground state.", "Another structure of this formula, one from Alexandria in space group R-3m, lies 59 meV per atom below the crystal."]}, "run_times": {"this_property": ["r²SCAN+rVV10 single point with electric field gradients, 2 runs (4 atoms): 19 s (10,976 k-points) and 22 s (4,000 k-points) on 16 vCPUs.", "r²SCAN+rVV10 single point (4 atoms, 2,048 k-points): 29 s on 4 vCPUs (Intel Xeon).", "Together these used 13 vCPU-minutes."]}}